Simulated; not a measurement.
{"property": "core-level binding energies and their shifts (XPS)", "surface": "amorphous HfO₂ with 6.7 F per nm²", "species": "pyridine (pyridine), adsorbed whole. Its N is bonded to 1 Hf of the surface.", "structure_from": "r²SCAN+rVV10 in our DFT code relaxed it, after a search with a learned potential. It's the lowest structure found in which the adsorbate stays whole, and its reactions, which may lead lower, weren't searched for. In that functional it lies at -1.68 eV from the clean slab and the free adsorbate.", "series": ["Core levels after adsorption of pyridine on amorphous HfO₂, changing how the surface is ended"], "slab": "The slab was cut from a glass that the learned potential PET-MAD-S 1.6 quenched from the melt, and that r²SCAN+rVV10 relaxed to zero stress. Its lower part is held, and carries three split water molecules. That potential placed the water, and annealed the slab, and r²SCAN+rVV10 then chose among several forms. The top's F atoms took the places of the hydroxyls from four split water molecules. Here its cell has 55 O, 28 Hf, 8 F, 11 H, 5 C and N in all, on 1.19 nm², which makes 0.84 of the added species per nm². This is one patch of 1.2 nm² of one glass, whose sites differ from each other and from other patches'. The clean face is metastable, as a rearranged form of a slab of 97 atoms lies about 0.3 eV lower in r²SCAN+rVV10.", "definition": "A binding energy is the energy that takes one electron out of that atom's core shell, with the other electrons relaxed and the nuclei held, as in the main line of an X-ray photoelectron spectrum (XPS). It counts from the clean face's vacuum level, with the substrate's own lines held where they are on the clean face, as spectra are aligned in practice. A measured spectrum counts from the sample's Fermi level, and so lies several eV lower, so it's the distances between the lines here, the substrate's included, that compare with one. A shift is this line less the other, so that a positive one is a higher binding energy. Its initial-state part is the change in the depth of the shell's Kohn–Sham level without a hole, and its final-state part is the rest, which is negative where the hole is better screened. Satellites, multiplets and vibrations are left out.", "method": "Plane-wave PAW DFT in VASP 6.6.1, in r²SCAN, HSE06 and PBEsol, all on that one structure, with a cutoff of 450 eV, real-space projectors, Gaussian smearing of 0.05 eV, the Γ point, and the Coulomb kernel cut off across the vacuum. The PAW files are O, Hf_sv_GW, F, H, C and N_GW. Each energy is the difference of two self-consistent total energies, with and without the hole (ΔSCF). The hole is spherical and has no spin, and the rest of the core is frozen. The runs have no spin. The electron leaves the slab. Our own classical correction turns the thin slab, with a hole in every cell, into a thick solid with one hole. It treats the hole as a charge in a layered dielectric (after Komsa and Pasquarello, Phys. Rev. Lett. 110, 095505, 2013), whose permittivity is the slab's own answer to a field in r²SCAN. With a hole the bands' fillings are held, with few or no empty bands, so VASP's warnings of too few bands and of their order are expected. The energy is minimised until a step gains under 3 meV, or for at most 16 steps (twice, if those still gain over 30), in PBEsol from the ground state's orbitals, and then in each other functional from the last one's. That aims at the state which grows out of the ground state, though where the hole pulls an empty level down, electrons can drift into it. Charges are Bader's, from critic2, and count the hole's own. They're only a rough guide to a shift, since a hole makes its atom's basin swell, and the border between two atoms of one element moves easily. So a species' gain of Bader electrons overstates what the hole draws from the slab, most of all where its atom is bonded to the surface. A bond here is a distance within about 0.4 Å of the sum of two covalent radii.", "scale": "The calculation gives only differences, so each functional is made to match one measured line of each element, which no shift depends on: N 1s at 405.52 eV in NH3 gas (as given by Jana and Herbert, 2023); C 1s at 290.84 eV in CH4 gas (as given by Wang and Chong, 2025); Hf 4f7/2 at 14.2 eV from the Fermi level in hafnium (as given by the X-Ray Data Booklet), with HSE06 made to match r²SCAN on HfCl4 gas instead; O 1s at 539.9 eV in H2O gas (as given by Ozaki et al., 2016). ", "known_errors": "Our lab check was on OH, water and small molecules on oxides, half of them on TiO₂. r²SCAN missed 14 measured shifts between two lines of one element in one sample by 0.30 eV on average, or 11% of their mean size (HSE06 by 0.31 eV and PBEsol by 0.29 eV), and by 1.1 at most, and had the right sign in 14 of the 14 of 0.2 eV or more. It missed 4 distances between lines of unlike elements by 0.34 eV on average, or 0.16% (HSE06 by 0.26 eV and PBEsol by 0.53 eV), and by 0.5 at most. That met our own marks. It had no case like this one, with such a species on this sort of substrate, so these values' errors may be larger. A transition metal's own line in a compound is less sure: r²SCAN missed 6 measured shifts of Ti, Cr, Fe and Co between gases by 0.45 eV on average, or 18% (HSE06 by 0.30 eV). The scale of Hf is set in a metallic crystal, and carries over to other materials less well. On such scales r²SCAN's binding energies of gases were off from measurements by -0.1 to +0.1 eV for Sn, -1.2 to -0.3 eV for Ti, -1.1 to -0.3 eV for Cr, +0.3 to +0.4 eV for Fe and +0.2 to +0.9 eV for Co (at most 0.3%), and no other element was tested. A distance between such a line and another element's has that error too, and shifts between like compounds should be surer. On the molecules by which we chose the PAW files, r²SCAN's shifts differed on average from those of all-electron PySCF, whose whole core relaxes, by 0.04 eV for N (1%; 8 molecules; 0.02 eV in the final-state part alone), 0.05 eV for C (1%; 10 molecules; 0.03 eV in the final-state part alone), 0.04 eV for Hf (2%; 3 molecules; 0.25 eV in the final-state part alone) and 0.03 eV for O (2%; 8 molecules; 0.05 eV in the final-state part alone). In tests on a few insulators and semiconductors, a line moved by 0.03 eV on average and 0.16 at most with the holes twice as far apart, at the same coverage (21 holes, in PBEsol); by 0.03 eV on average and 0.10 at most with a thicker slab (9 holes, in PBEsol); by 0.01 eV on average and 0.08 at most with a finer k-mesh (15 holes, in PBEsol); by 0.03 eV on average and 0.13 at most with a cutoff of 600 eV and exact projectors (9 holes, in r²SCAN). Between our thin slabs of one compound, the distance of the substrate's own lines from each other varies by up to about 0.4 eV (0.7 in SrTiO₃). No shift of a surface species from a free molecule was checked against measurements, and such a one also has the error of the face's vacuum level. The lines are for this coverage, and include the field of the species in the other cells. In three PBEsol tests outside metals, a quarter of the coverage moved a line by 0.14 to 0.37 eV, or 14 to 27% of the species' change to the vacuum level. A line also depends on its structure: bonds 0.02 Å shorter moved one molecule's Hf 4f by 0.22 eV.", "substrate": {"about": "Its own lines are of a hole on one atom near the clean slab's middle, which is only 7 Å under its outermost atoms, moved by their initial-state shifts to the mean of that element's atoms there.", "binding_energy_eV": {"Hf 4f7/2": {"r²SCAN": 21.88, "HSE06": 21.89, "PBEsol": 21.55}, "O 1s": {"r²SCAN": 535.63, "HSE06": 535.63, "PBEsol": 535.78}}, "standard_deviation_of_those_atoms'_levels_in_r²SCAN_eV": {"Hf": 0.26, "O": 0.31}, "electronic_permittivity_in_the_slab's_middle_in_r²SCAN": 4.3, "change_of_the_vacuum_level_from_the_clean_face's_in_r²SCAN_eV": -0.68}, "lines": [{"line": "N 1s", "atom": "N1", "which_is": "N in pyridine, bonded to 2 C, and to Hf of the surface", "atoms_like_it_with_itself": 1, "bond_lengths_ang": {"C": [1.34, 1.35], "surface Hf": [2.46]}, "height_over_the_clean_face's_outermost_heavy_atom_ang": -1.5, "binding_energy_eV": {"r²SCAN": 405.43, "HSE06": 405.52, "PBEsol": 405.45}, "shifts": [{"from": "free pyridine's N bonded to 2 C", "eV": {"r²SCAN": 0.85, "HSE06": 0.91, "PBEsol": 0.77}, "initial-state_part_in_r²SCAN_eV": 2.26, "final-state_part_in_r²SCAN_eV": -1.41}], "in_r²SCAN": {"bader_charge_without_and_with_the_hole_e": [-1.36, -1.21], "species'_gain_of_bader_electrons_with_the_hole": 0.15, "correction_for_the_hole's_images_already_included_eV": 2.72}}, {"line": "C 1s", "atom": "C2", "which_is": "C in pyridine, bonded to H, N and C", "atoms_like_it_with_itself": 2, "bond_lengths_ang": {"H": [1.08], "N": [1.34], "C": [1.39]}, "height_over_the_clean_face's_outermost_heavy_atom_ang": -1.2, "binding_energy_eV": {"r²SCAN": 291.61, "HSE06": 291.71, "PBEsol": 291.56}, "shifts": [{"from": "free pyridine's C bonded to H, N and C", "eV": {"r²SCAN": 0.27, "HSE06": 0.32, "PBEsol": 0.17}, "initial-state_part_in_r²SCAN_eV": 1.55, "final-state_part_in_r²SCAN_eV": -1.28}], "in_r²SCAN": {"bader_charge_without_and_with_the_hole_e": [0.56, -0.71], "species'_gain_of_bader_electrons_with_the_hole": 0.13, "correction_for_the_hole's_images_already_included_eV": 2.74}}, {"line": "C 1s", "atom": "C3", "which_is": "C in pyridine, bonded to H and 2 C", "atoms_like_it_with_itself": 3, "bond_lengths_ang": {"H": [1.08], "C": [1.39, 1.39]}, "height_over_the_clean_face's_outermost_heavy_atom_ang": -0.5, "binding_energy_eV": {"r²SCAN": 290.9, "HSE06": 290.97, "PBEsol": 290.91}, "shifts": [{"from": "free pyridine's C bonded to H and 2 C (the one at 290.70 eV in r²SCAN, 1.39 and 1.39 Å from its heavy neighbours)", "eV": {"r²SCAN": 0.2, "HSE06": 0.23, "PBEsol": 0.1}, "initial-state_part_in_r²SCAN_eV": 1.35, "final-state_part_in_r²SCAN_eV": -1.15}], "in_r²SCAN": {"bader_charge_without_and_with_the_hole_e": [-0.02, -1.26], "species'_gain_of_bader_electrons_with_the_hole": 0.12, "range_of_the_like_atoms'_initial-state_shifts_from_this_one_eV": [-0.02, 0.33], "correction_for_the_hole's_images_already_included_eV": 2.77}}, {"line": "Hf 4f7/2", "atom": "Hf4", "which_is": "surface Hf bonded to 5 O and F, and to N of the species", "atoms_like_it_with_itself": 1, "bond_lengths_ang": {"O": [2.0, 2.02, 2.1, 2.15, 2.62], "F": [2.11], "species N": [2.46]}, "height_over_the_clean_face's_outermost_heavy_atom_ang": -3.3, "binding_energy_eV": {"r²SCAN": 22.56, "HSE06": 22.59, "PBEsol": 22.18}, "shifts": [{"from": "the substrate's own line", "eV": {"r²SCAN": 0.68, "HSE06": 0.7, "PBEsol": 0.63}, "initial-state_part_in_r²SCAN_eV": 0.6, "final-state_part_in_r²SCAN_eV": 0.08}], "in_r²SCAN": {"bader_charge_without_and_with_the_hole_e": [2.65, 2.79], "correction_for_the_hole's_images_already_included_eV": 2.37}}], "agreement_of_the_functionals": {"shifts_whose_sign_they_agree_on": 3, "shifts_whose_sign_they_disagree_on": 0, "other_shifts_within_0.1_eV_of_zero_in_one_or_more": 1, "their_mean_span": "0.12 eV, or 24% of the shifts' mean size"}, "clean_face's_top_atoms'_binding_energies_in_r²SCAN_eV": ["Hf bonded to 5 O and F, 3.2 Å deep: 22.53", "Hf bonded to 6 O and F, 3.5 Å deep: 22.35", "Hf bonded to 5 F and O, 1.8 Å deep: 23.44", "Hf bonded to 3 O and 4 F, 2.7 Å deep: 22.87", "Hf bonded to 4 O and 2 F, 3.4 Å deep: 22.77"], "structure": {"about": "In Å, with z along the outward normal. The atoms with lines are numbered, and the rest of the species and the slab's nearest atoms follow.", "cell_ang": [[11.045, 0.0, 0.0], [-0.301, 10.819, 0.0], [0.0, 0.0, 24.0]], "atoms": ["N1 0.00 0.00 0.00", "C2 -0.44 1.24 0.25", "C3 0.32 2.19 0.93", "Hf4 -1.06 -1.22 -1.86", "C 1.59 1.84 1.37", "C 1.22 -0.34 0.47", "C 2.04 0.54 1.15", "H 2.22 2.56 1.87", "H -0.08 3.18 1.08", "H -1.42 1.50 -0.13", "H 1.55 -1.34 0.25", "H 3.02 0.22 1.46", "O -1.87 -1.94 -3.54", "O -0.07 0.21 -2.90", "O 0.93 -1.91 -1.87", "F -2.63 -1.38 -0.45", "O -2.45 0.40 -2.12", "F -3.67 1.94 -0.31", "F -2.10 3.97 -0.21", "O -0.69 -3.80 -2.20", "F -6.01 1.04 -0.26", "O -0.56 3.14 -2.39", "Hf 1.86 -0.53 -3.17", "O 3.70 -0.41 -2.11", "Hf -1.48 1.62 -3.56", "O 0.92 -5.61 -1.50", "Hf -4.24 0.02 -1.22", "O 3.33 -7.38 -1.29", "O 3.42 -3.80 -1.27", "O -4.45 -1.42 -2.61", "Hf -1.20 -3.67 -4.37", "O -2.02 0.23 -4.94"]}, "run_times": ["the ground state of a slab in VASP, in PBEsol and then r²SCAN and then HSE06, with its answer to a field (108 atoms): 2,071 s on 16 vCPUs (Intel Xeon).", "a core hole of a slab in VASP, in PBEsol and then r²SCAN and then HSE06, 4 runs (108 atoms): 1,312 to 1,997 s each on 16 vCPUs (AMD EPYC, Intel Xeon)."]}